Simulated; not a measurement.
{"formula": "Cs3(HSeO4)(SeO4)", "space_group": "P2_1/m", "property": "refractive index and optical absorption", "method": {"name": "r²SCAN by independent particles, moved to HSE06's gap, without excitons, local fields, phonons or spin–orbit coupling", "program": "dft", "known_error": "In our tests on 54 crystals with direct gaps over 1.2 eV, it missed the refractive index measured below the gap by 3% on average, while Abbe numbers were about a quarter too high, and absorption near the edge was often only half the measured."}, "notes": ["The remaining notes are on the crystal's structure and ground state.", "The gap in r²SCAN is typically 20 to 30% too narrow, by our tests."], "structure": {"cell": {"a": 8.466, "b": 6.386, "c": 10.908, "beta": 112.08}, "sites": [["Cs", "2e", 0.0025, 0.25, 0.236], ["Cs", "2e", 0.3883, 0.25, 0.0514], ["Cs", "2e", 0.6036, 0.25, 0.4471], ["H", "2e", 0.998, 0.25, 0.7259], ["Se", "2e", 0.2356, 0.25, 0.6767], ["Se", "2e", 0.7621, 0.25, 0.8209], ["O", "2e", 0.0154, 0.25, 0.6365], ["O", "2e", 0.2568, 0.25, 0.5348], ["O", "2e", 0.725, 0.25, 0.958], ["O", "2e", 0.973, 0.25, 0.857], ["O", "4f", 0.3041, 0.037, 0.7629], ["O", "4f", 0.3158, 0.5382, 0.2672]], "relaxed_in": "r²SCAN", "starting_structure": "a measured one, of the deuterated compound, from the Crystallography Open Database"}, "values": {"refractive_index_at_long_wavelengths": 1.63, "electronic_permittivity": 2.64, "refractive_index_at_589_nm": 1.64, "refractive_index_at_589_nm_by_polarisation": {"perpendicular to the bc plane": 1.61, "along b": 1.64, "along c": 1.66}, "birefringence_at_long_wavelengths": 0.046, "birefringence_at_589_nm": 0.048, "abbe_number": 59, "onset_of_direct_absorption_at_1_per_μm_eV": 6.53, "onset_above_band_gap_eV": 0.72, "onset_of_direct_absorption_at_10_per_μm_eV": 7.19, "direct_absorption_at_589_nm_per_μm": 0, "efficiency_of_an_ideal_solar_cell_0.5_μm_thick_by_direct_absorption_percent": 0.0}, "ground_state": {"method": "r²SCAN", "program": "dft", "energy_above_hull_meV_per_atom": 0, "magnetic_order": "none"}, "notes_on_the_results": {"notes": ["Every transition is moved up by 1.25 eV, which makes the least direct gap 5.85 eV, as in HSE06. The band gap in HSE06 is 5.82 eV, and without phonons nothing is absorbed between the two.", "The transition across r²SCAN's least direct gap, at Γ, is forbidden or nearly so: its Kane energy 2|p|²/m is under 0.01 eV. The first transition at that point whose mean Kane energy is 1 eV or more lies 0.79 eV higher.", "Direct absorption that is under 1 per μm, but can still matter in a thick piece, begins at the least direct gap of 5.85 eV.", "Some polarisation reaches 1 per μm at 6.51 eV, and at 6.61 eV all of them do, a spread of 0.10 eV. The first polarisation lies at 39° from c and the last nearly perpendicular to the bc plane, 55° apart.", "Up to 13 eV, the mean ε₂, smoothed by 0.1 eV, has peaks of 3.7 at 8.3 eV, 2.6 at 9.3 eV and 2.7 at 11.6 eV.", "The onsets share the error of HSE06's gap. In our tests on crystals other than halides to which it gave 4 to 6 eV, HSE06 missed 14 measured band gaps by 0.4 eV on average, nearly always too narrow, and 28 edges of absorption by as much, either way."]}, "run_times": {"this_property": ["HSE06 single point with band energies (28 atoms, 12 k-points, bands at 7 k-points): 32 s on 16 vCPUs (AMD EPYC).", "r²SCAN single point with independent-particle optics (28 atoms, 36 k-points, 18-point k-mesh for the optics, 214 bands, k·p interpolation between the k-points): 30 s on 16 vCPUs (AMD EPYC).", "r²SCAN single point with independent-particle optics (28 atoms, 36 k-points, 1 k-point for the optics, 63 empty bands): 17 s on 16 vCPUs (AMD EPYC).", "Together these used 21 vCPU-minutes."]}}